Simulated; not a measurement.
{"formula": "Ba3Mg9Zn2", "space_group": "Immm", "property": "orbital make-up of the electronic states", "method": {"name": "r²SCAN, with Löwdin's projections of the states", "program": "our DFT code", "known_error": "In our tests on 61 crystals, our DFT code and VASP agreed within 0.05 eV on a centre and 1 point on a share nine times in ten, but another choice of orbitals often changes a share by 10 to 60% of itself, and typically moves a centre by 0.1 eV, or by 0.3 for an early metal's d and 0.7 for a metal's p."}, "notes": ["Our DFT code projects the states on free atoms' orbitals, made orthogonal by Löwdin's method, and our own script averages over energy, so counts and shares are approximate.", "A shell's centre is the mean energy of the middle 80% of its filled states, over all its element's atoms, and its marks are the means around their 10% and 90% points. Its count includes its share of the bonds, so a formally empty shell has one too.", "In our tests against measurement (in arXiv:1505.05245 and arXiv:2007.11150), r²SCAN put the d states of Zn and Cd 1.6 to 3.2 eV too high.", "Energies are from the Fermi level, and states are counted down to −17 eV. A shell may have gaps between its marks, so its centre is a mean and needn't be a level. Weight in a distant band can pull a mark far out, and the centre too.", "Densities of states are of both spins, and are converged to about 5%, except beside narrow peaks and in dips. Those at the Fermi level are averaged over about 0.1 eV, so beside a steep edge they take in its tail.", "The empty d shell of Ba is projected on for the shares, and not for the counts.", "The d shell of Ba is wide enough to take in part of the neighbours' states, so its weight at the Fermi level can be too high.", "These states are calculated without spin–orbit coupling, which would split Ba 5p."], "caution": "Some of these results are doubtful; see the notes after them.", "structure": {"cell": {"a": 4.973, "b": 11.652, "c": 14.481}, "sites": [["Ba", "2a", 0, 0, 0], ["Ba", "4i", 0, 0, 0.3116], ["Mg", "2d", 0.5, 0, 0.5], ["Mg", "8l", 0, 0.2837, 0.106], ["Mg", "8l", 0, 0.3381, 0.3238], ["Zn", "4h", 0, 0.2248, 0.5]], "relaxed_in": "r²SCAN", "starting_structure": "a calculated one from the Alexandria database"}, "values": {"filled_shells": {"Ba 5p": {"electrons_per_atom": 6.0, "centre_eV": -14.08, "lower_mark_eV": -14.4, "upper_mark_eV": -13.9}, "Zn 3d": {"electrons_per_atom": 10.0, "centre_eV": -7.18, "lower_mark_eV": -7.2, "upper_mark_eV": -7.1}}, "states_at_the_fermi_level_per_eV_per_atom": 0.61, "mean_states_per_eV_per_atom_in_ranges_from_the_fermi_level": {"−1.5 to 0 eV": 0.53, "−0.3 to 0 eV": 0.7, "0 to 0.3 eV": 0.64, "0 to 1.5 eV": 0.57}, "shares_at_the_fermi_level_percent": {"Ba 5d": 43, "the rest": 57}, "states_at_the_fermi_level_per_eV_per_atom_of_its_element": {"Ba 5d": 1.22, "Zn 3d": 0.004}}, "ground_state": {"method": "r²SCAN", "program": "our DFT code", "energy_above_hull_meV_per_atom": 92, "magnetic_order": "none"}, "notes_on_the_results": {"notes": ["Within 1.5 eV of the Fermi level the density of states, per eV and atom and averaged over about 0.1 eV, is highest (0.77) at +0.30 eV. It stays above half of that from −1.08 to +1.33 eV. Within 1.5 eV of the Fermi level it is lowest (0.33) at +1.45 eV.", "The rest of the states lies in shells that aren't named, such as most elements' outer s, or in no orbital, as between the atoms. At the Fermi level it is so large that the named shells are a poor description. Most metals' empty p shells aren't projected on, so their neighbours' counts and shares take in part of that weight."]}, "run_times": {"this_property": ["Our DFT code, r²SCAN single point with density of states, 2 runs (14 atoms, 8×8×8 k-mesh, 14×14×14 k-mesh for the density of states): 62 to 76 s each on 16 vCPUs (AMD EPYC).", "Of these, the runs added for the analysis of the shells (methods run: r²SCAN) used 17 vCPU-minutes.", "Of these, the runs added for the analysis of the Fermi level (methods run: r²SCAN) used 20 vCPU-minutes.", "A calculation may also rest on runs that weren't added for it."]}}